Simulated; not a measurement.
{"formula": "CrSbS4", "space_group": "C2/m", "property": "electric field gradients and quadrupole couplings", "method": {"name": "r²SCAN+rVV10", "program": "dft", "known_error": "In our tests on 74 crystals, none a known magnet or with a U, 83 quadrupole couplings lay typically 10% from the measured ones, but small ones can be far off, and in four salts with nearly degenerate d orbitals Fe's Mössbauer splittings were mostly 1.6 to 3 times too large."}, "notes": ["The gradients are for atoms at rest. Vzz is the tensor's principal value of largest size. A coupling is the size of eQVzz/h, for the isotope's tabulated quadrupole moment Q (Stone, IAEA, INDC(NDS)-0833, 2021). A site's number counts its element's sites in the structure's order.", "Spin–orbit coupling is left out, which can move the gradients at and beside Sb. In our tests it moved some heavy elements' by next to nothing, and Bi's in Bi₂Se₃ by over half.", "The gradients are those of the magnetic state, whose order, uneven filling of the orbitals or slight distortion can give a site a gradient or an asymmetry that the structure's symmetry forbids. Where it makes a site's atoms differ, the largest is given. An NQR line leaves out the hyperfine field of that order, which would split it.", "The remaining notes are on the crystal's structure and ground state.", "Without a U, the gap in r²SCAN+rVV10 of a compound with moments on an open d shell can be several times too narrow.", "r²SCAN+rVV10 can choose the wrong magnetic order, or give one to a crystal that really has none."], "values": {"sites": {"Cr": {"Vzz_1e21_V_per_m2": 1.16, "asymmetry": 0.01, "isotope": "53Cr", "quadrupole_coupling_size_MHz": 4.21, "highest_NQR_line_MHz": 2.1}, "Sb": {"Vzz_1e21_V_per_m2": -6.74, "asymmetry": 0.22, "Vzz_axis": "towards a neighbouring S", "isotope": "121Sb", "quadrupole_coupling_size_MHz": 88.5, "highest_NQR_line_MHz": 26.3}, "S1": {"Vzz_1e21_V_per_m2": -8.55, "asymmetry": 0.26, "isotope": "33S", "quadrupole_coupling_size_MHz": 14.3, "highest_NQR_line_MHz": 7.26}, "S2": {"Vzz_1e21_V_per_m2": 11.9, "asymmetry": 0.34, "isotope": "33S", "quadrupole_coupling_size_MHz": 19.9, "highest_NQR_line_MHz": 10.2}}}, "structure": {"cell": {"a": 11.88, "b": 3.547, "c": 6.092, "beta": 99.84}, "sites": [["Cr", "2a", 0, 0, 0], ["Sb", "2d", 0, 0.5, 0.5], ["S", "4i", 0.1228, 0, 0.3585], ["S", "4i", 0.3854, 0, 0.1198]], "relaxed_in": "r²SCAN+rVV10", "starting_structure": "a calculated one from the Alexandria database"}, "ground_state": {"method": "r²SCAN+rVV10", "program": "dft", "energy_above_hull_meV_per_atom": 19, "magnetic_order": "antiferromagnetic"}, "notes_on_the_results": {"notes": ["By Löwdin's projections, Sb's p orbital along the axis of Vzz holds 0.82 electrons, and the two across it 0.81 each on average. These counts move charge from anions to cations, so they compare only between sites with like neighbours, and to about 0.03 electron. In our tests an imbalance of under 0.2 electron followed the gradient poorly."]}, "run_times": {"this_property": ["r²SCAN+rVV10 single point with electric field gradients (12 atoms, 192 k-points, spin-polarised): 19 s on 16 vCPUs (AMD EPYC).", "r²SCAN+rVV10 single point (12 atoms, 192 k-points, spin-polarised): 25 s on 16 vCPUs (AMD EPYC).", "Together these used 12 vCPU-minutes."]}}